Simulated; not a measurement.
{"series": "Responses to fields and strains: ZrO2 with 1 X on cation sites and 1 V on cation sites, in a cell of 32 formula units, stress-free", "what_changes": "the element X", "about": "These values are gathered from the members' own records, and the series may have further members that aren't given here. A pair of members is compared in the methods that have both. The methods disagree on it if two put it in opposite orders, each by more than any stated margin, and it's otherwise too close to tell if one is within that margin. Signs are counted likewise. A percentage is null where the mean size is within the margin. Agreement between methods doesn't show that they're right.", "quantities": [{"quantity": "the polar phase's mean static permittivity", "methods_and_checks": ["DFT, for one domain at 0 K, from structures that the learned potential PET-MAD proposed. Each functional has its own relaxations. Against measurements, the static permittivity of stress-free cells in r²SCAN+rVV10 had errors of −31 to +145% (8 values) in HfO2 and its alloys and −11 to +27% (6 values) in ZrO2 and its alloys."], "members": [{"member": "Al", "r²SCAN+rVV10": 28.7, "r²SCAN": 29.5, "PBEsol": 30.5, "LDA": 28.3, "HSE06": 28.3}, {"member": "Ga", "r²SCAN+rVV10": 28.3, "r²SCAN": 29.1, "PBEsol": 30.2, "LDA": 28.0, "HSE06": 28.0}, {"member": "Sc", "r²SCAN+rVV10": 27.6, "r²SCAN": 28.2, "PBEsol": 29.6, "LDA": 27.5, "HSE06": 27.0}, {"member": "Y", "r²SCAN+rVV10": 27.6, "r²SCAN": 28.2, "PBEsol": 29.5, "LDA": 27.7, "HSE06": 27.1}, {"member": "La", "r²SCAN+rVV10": 28.4, "r²SCAN": 29.2, "PBEsol": 30.3, "LDA": 28.7, "HSE06": 28.1}], "agreement": {"margin": 0.3, "all methods": {"on_each_member's_sign": {"agree": 5, "disagree": 0}, "on_each_pair's_order": {"agree": 5, "disagree": 0, "too_close_to_tell": 5}}, "r²SCAN against r²SCAN+rVV10": {"on_each_member's_sign": {"agree": 5, "disagree": 0}, "on_each_pair's_order": {"agree": 7, "disagree": 0, "too_close_to_tell": 3}, "mean_difference": 0.72, "mean_absolute_difference_as_percent_of_the_mean_size": 2.6, "mean_absolute_difference_in_changes_between_members_as_percent_of_their_mean_size": 20.0}, "PBEsol against r²SCAN+rVV10": {"on_each_member's_sign": {"agree": 5, "disagree": 0}, "on_each_pair's_order": {"agree": 6, "disagree": 0, "too_close_to_tell": 4}, "mean_difference": 1.9, "mean_absolute_difference_as_percent_of_the_mean_size": 6.8, "mean_absolute_difference_in_changes_between_members_as_percent_of_their_mean_size": 13.3}, "LDA against r²SCAN+rVV10": {"on_each_member's_sign": {"agree": 5, "disagree": 0}, "on_each_pair's_order": {"agree": 5, "disagree": 0, "too_close_to_tell": 5}, "mean_difference": -0.08, "mean_absolute_difference_as_percent_of_the_mean_size": 0.9, "mean_absolute_difference_in_changes_between_members_as_percent_of_their_mean_size": 60.0}, "HSE06 against r²SCAN+rVV10": {"on_each_member's_sign": {"agree": 5, "disagree": 0}, "on_each_pair's_order": {"agree": 6, "disagree": 0, "too_close_to_tell": 4}, "mean_difference": -0.42, "mean_absolute_difference_as_percent_of_the_mean_size": 1.5, "mean_absolute_difference_in_changes_between_members_as_percent_of_their_mean_size": 26.7}}}, {"quantity": "the polar phase's e33, in C/m²", "methods_and_checks": ["DFT, for one domain at 0 K, from structures that the learned potential PET-MAD proposed. Each functional has its own relaxations. Signs are for an axis along the polarisation, as counted from the fluorite structure. This quantity wasn't checked against measurements in HfO2 or ZrO2."], "members": [{"member": "Al", "r²SCAN+rVV10": -1.85, "r²SCAN": -1.74, "PBEsol": -1.72, "LDA": -1.88, "HSE06": -1.66}, {"member": "Ga", "r²SCAN+rVV10": -1.88, "r²SCAN": -1.75, "PBEsol": -1.75, "LDA": -1.93, "HSE06": -1.67}, {"member": "Sc", "r²SCAN+rVV10": -1.74, "r²SCAN": -1.59, "PBEsol": -1.64, "LDA": -1.85, "HSE06": -1.51}, {"member": "Y", "r²SCAN+rVV10": -1.81, "r²SCAN": -1.62, "PBEsol": -1.72, "LDA": -1.95, "HSE06": -1.52}, {"member": "La", "r²SCAN+rVV10": -1.96, "r²SCAN": -1.7, "PBEsol": -1.87, "LDA": -2.2, "HSE06": -1.57}], "agreement": {"margin": 0.015, "all methods": {"on_each_member's_sign": {"agree": 5, "disagree": 0}, "on_each_pair's_order": {"agree": 4, "disagree": 4, "too_close_to_tell": 2}}, "r²SCAN against r²SCAN+rVV10": {"on_each_member's_sign": {"agree": 5, "disagree": 0}, "on_each_pair's_order": {"agree": 7, "disagree": 2, "too_close_to_tell": 1}, "mean_difference": 0.168, "mean_absolute_difference_as_percent_of_the_mean_size": 9.1, "mean_absolute_difference_in_changes_between_members_as_percent_of_their_mean_size": 70.6}, "PBEsol against r²SCAN+rVV10": {"on_each_member's_sign": {"agree": 5, "disagree": 0}, "on_each_pair's_order": {"agree": 9, "disagree": 0, "too_close_to_tell": 1}, "mean_difference": 0.108, "mean_absolute_difference_as_percent_of_the_mean_size": 5.8, "mean_absolute_difference_in_changes_between_members_as_percent_of_their_mean_size": 23.5}, "LDA against r²SCAN+rVV10": {"on_each_member's_sign": {"agree": 5, "disagree": 0}, "on_each_pair's_order": {"agree": 8, "disagree": 2}, "mean_difference": -0.114, "mean_absolute_difference_as_percent_of_the_mean_size": 6.2, "mean_absolute_difference_in_changes_between_members_as_percent_of_their_mean_size": 100.0}, "HSE06 against r²SCAN+rVV10": {"on_each_member's_sign": {"agree": 5, "disagree": 0}, "on_each_pair's_order": {"agree": 6, "disagree": 2, "too_close_to_tell": 2}, "mean_difference": 0.262, "mean_absolute_difference_as_percent_of_the_mean_size": 14.2, "mean_absolute_difference_in_changes_between_members_as_percent_of_their_mean_size": 94.1}}}, {"quantity": "the polar phase's d33 with its plane clamped, in pm/V", "methods_and_checks": ["DFT, for one domain at 0 K, from structures that the learned potential PET-MAD proposed. Each functional has its own relaxations. Signs are for an axis along the polarisation, as counted from the fluorite structure. This quantity wasn't checked against measurements in HfO2 or ZrO2."], "members": [{"member": "Al", "r²SCAN+rVV10": -4.93, "r²SCAN": -4.61, "PBEsol": -4.74, "LDA": -5.04, "HSE06": -4.29}, {"member": "Ga", "r²SCAN+rVV10": -5.05, "r²SCAN": -4.69, "PBEsol": -4.86, "LDA": -5.18, "HSE06": -4.34}, {"member": "Sc", "r²SCAN+rVV10": -4.73, "r²SCAN": -4.3, "PBEsol": -4.59, "LDA": -5.06, "HSE06": -3.98}, {"member": "Y", "r²SCAN+rVV10": -4.96, "r²SCAN": -4.42, "PBEsol": -4.87, "LDA": -5.39, "HSE06": -4.02}, {"member": "La", "r²SCAN+rVV10": -5.53, "r²SCAN": -4.75, "PBEsol": -5.45, "LDA": -6.26, "HSE06": -4.23}], "agreement": {"margin": 0.05, "all methods": {"on_each_member's_sign": {"agree": 5, "disagree": 0}, "on_each_pair's_order": {"agree": 3, "disagree": 4, "too_close_to_tell": 3}}, "r²SCAN against r²SCAN+rVV10": {"on_each_member's_sign": {"agree": 5, "disagree": 0}, "on_each_pair's_order": {"agree": 9, "disagree": 0, "too_close_to_tell": 1}, "mean_difference": 0.486, "mean_absolute_difference_as_percent_of_the_mean_size": 9.6, "mean_absolute_difference_in_changes_between_members_as_percent_of_their_mean_size": 64.0}, "PBEsol against r²SCAN+rVV10": {"on_each_member's_sign": {"agree": 5, "disagree": 0}, "on_each_pair's_order": {"agree": 8, "disagree": 0, "too_close_to_tell": 2}, "mean_difference": 0.138, "mean_absolute_difference_as_percent_of_the_mean_size": 2.7, "mean_absolute_difference_in_changes_between_members_as_percent_of_their_mean_size": 18.6}, "LDA against r²SCAN+rVV10": {"on_each_member's_sign": {"agree": 5, "disagree": 0}, "on_each_pair's_order": {"agree": 7, "disagree": 1, "too_close_to_tell": 2}, "mean_difference": -0.346, "mean_absolute_difference_as_percent_of_the_mean_size": 6.9, "mean_absolute_difference_in_changes_between_members_as_percent_of_their_mean_size": 89.5}, "HSE06 against r²SCAN+rVV10": {"on_each_member's_sign": {"agree": 5, "disagree": 0}, "on_each_pair's_order": {"agree": 5, "disagree": 2, "too_close_to_tell": 3}, "mean_difference": 0.868, "mean_absolute_difference_as_percent_of_the_mean_size": 17.2, "mean_absolute_difference_in_changes_between_members_as_percent_of_their_mean_size": 90.1}}}, {"quantity": "the tetragonal phase's mean static permittivity", "methods_and_checks": ["DFT, for one domain at 0 K, from structures that the learned potential PET-MAD proposed. Each functional has its own relaxations. Against measurements, the static permittivity of stress-free cells in r²SCAN+rVV10 had errors of −31 to +145% (8 values) in HfO2 and its alloys and −11 to +27% (6 values) in ZrO2 and its alloys."], "members": [{"member": "Al", "r²SCAN+rVV10": 44.2, "r²SCAN": 52.1, "PBEsol": 47.7, "LDA": 37.4, "HSE06": 47.8}, {"member": "Ga", "r²SCAN+rVV10": 42.5, "r²SCAN": 48.0, "PBEsol": 45.5, "LDA": 36.3, "HSE06": 46.2}, {"member": "Sc", "r²SCAN+rVV10": 42.4, "r²SCAN": 48.1, "PBEsol": 45.2, "LDA": 35.9, "HSE06": 45.6}, {"member": "Y", "r²SCAN+rVV10": 41.0, "r²SCAN": 46.3, "PBEsol": 43.7, "LDA": 33.2, "HSE06": 43.8}, {"member": "La", "r²SCAN+rVV10": 42.2, "r²SCAN": 47.2, "PBEsol": 45.0, "LDA": 35.6, "HSE06": 44.9}], "agreement": {"margin": 0.4, "all methods": {"on_each_member's_sign": {"agree": 5, "disagree": 0}, "on_each_pair's_order": {"agree": 7, "disagree": 0, "too_close_to_tell": 3}}, "r²SCAN against r²SCAN+rVV10": {"on_each_member's_sign": {"agree": 5, "disagree": 0}, "on_each_pair's_order": {"agree": 7, "disagree": 0, "too_close_to_tell": 3}, "mean_difference": 5.88, "mean_absolute_difference_as_percent_of_the_mean_size": 13.8, "mean_absolute_difference_in_changes_between_members_as_percent_of_their_mean_size": 92.5}, "PBEsol against r²SCAN+rVV10": {"on_each_member's_sign": {"agree": 5, "disagree": 0}, "on_each_pair's_order": {"agree": 7, "disagree": 0, "too_close_to_tell": 3}, "mean_difference": 2.96, "mean_absolute_difference_as_percent_of_the_mean_size": 7.0, "mean_absolute_difference_in_changes_between_members_as_percent_of_their_mean_size": 26.9}, "LDA against r²SCAN+rVV10": {"on_each_member's_sign": {"agree": 5, "disagree": 0}, "on_each_pair's_order": {"agree": 7, "disagree": 0, "too_close_to_tell": 3}, "mean_difference": -6.78, "mean_absolute_difference_as_percent_of_the_mean_size": 16.0, "mean_absolute_difference_in_changes_between_members_as_percent_of_their_mean_size": 52.2}, "HSE06 against r²SCAN+rVV10": {"on_each_member's_sign": {"agree": 5, "disagree": 0}, "on_each_pair's_order": {"agree": 7, "disagree": 0, "too_close_to_tell": 3}, "mean_difference": 3.2, "mean_absolute_difference_as_percent_of_the_mean_size": 7.5, "mean_absolute_difference_in_changes_between_members_as_percent_of_their_mean_size": 41.8}}}, {"quantity": "the monoclinic phase's mean static permittivity", "methods_and_checks": ["DFT, for one domain at 0 K, from structures that the learned potential PET-MAD proposed. Each functional has its own relaxations. Against measurements, the static permittivity of stress-free cells in r²SCAN+rVV10 had errors of −31 to +145% (8 values) in HfO2 and its alloys and −11 to +27% (6 values) in ZrO2 and its alloys."], "members": [{"member": "Al", "r²SCAN+rVV10": 20.6, "r²SCAN": 20.9, "PBEsol": 21.6, "LDA": 23.1, "HSE06": 20.2}, {"member": "Ga", "r²SCAN+rVV10": 20.7, "r²SCAN": 21.1, "PBEsol": 21.8, "LDA": 21.0, "HSE06": 20.4}, {"member": "Sc", "r²SCAN+rVV10": 20.9, "r²SCAN": 21.2, "PBEsol": 22.1, "LDA": 20.7, "HSE06": 20.4}, {"member": "Y", "r²SCAN+rVV10": 21.1, "r²SCAN": 21.2, "PBEsol": 22.1, "LDA": 20.8, "HSE06": 20.5}, {"member": "La", "r²SCAN+rVV10": 21.7, "r²SCAN": 22.1, "PBEsol": 22.9, "LDA": 21.4, "HSE06": 21.4}], "agreement": {"margin": 0.2, "all methods": {"on_each_member's_sign": {"agree": 5, "disagree": 0}, "on_each_pair's_order": {"agree": 3, "disagree": 4, "too_close_to_tell": 3}}, "r²SCAN against r²SCAN+rVV10": {"on_each_member's_sign": {"agree": 5, "disagree": 0}, "on_each_pair's_order": {"agree": 6, "disagree": 0, "too_close_to_tell": 4}, "mean_difference": 0.3, "mean_absolute_difference_as_percent_of_the_mean_size": 1.4, "mean_absolute_difference_in_changes_between_members_as_percent_of_their_mean_size": 26.9}, "PBEsol against r²SCAN+rVV10": {"on_each_member's_sign": {"agree": 5, "disagree": 0}, "on_each_pair's_order": {"agree": 7, "disagree": 0, "too_close_to_tell": 3}, "mean_difference": 1.1, "mean_absolute_difference_as_percent_of_the_mean_size": 5.2, "mean_absolute_difference_in_changes_between_members_as_percent_of_their_mean_size": 23.1}, "LDA against r²SCAN+rVV10": {"on_each_member's_sign": {"agree": 5, "disagree": 0}, "on_each_pair's_order": {"agree": 3, "disagree": 3, "too_close_to_tell": 4}, "mean_difference": 0.4, "mean_absolute_difference_as_percent_of_the_mean_size": 3.4, "mean_absolute_difference_in_changes_between_members_as_percent_of_their_mean_size": 238.5}, "HSE06 against r²SCAN+rVV10": {"on_each_member's_sign": {"agree": 5, "disagree": 0}, "on_each_pair's_order": {"agree": 5, "disagree": 0, "too_close_to_tell": 5}, "mean_difference": -0.42, "mean_absolute_difference_as_percent_of_the_mean_size": 2.0, "mean_absolute_difference_in_changes_between_members_as_percent_of_their_mean_size": 30.8}}}]}